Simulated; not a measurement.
{"formula": "SrCd2Br6·8H2O", "space_group": "P2_12_12", "property": "band gap", "method": {"name": "HSE06, without phonons or spin–orbit coupling, but for the values that name the coupling", "program": "dft", "known_error": "In our tests on crystals other than halides to which it gave 4 to 6 eV, HSE06 missed 14 measured band gaps by 0.4 eV on average, nearly always too narrow, and 28 edges of absorption by as much, either way."}, "notes": ["Coordinates of k are in the reciprocal axes of the conventional cell."], "structure": {"cell": {"a": 4.09, "b": 24.38, "c": 8.687}, "sites": [["Sr", "2a", 0, 0, 0.1904], ["Cd", "4c", -0.0163, 0.6967, 0.3562], ["O", "2a", 0, 0, 0.484], ["O", "2b", 0, 0.5, 0.01], ["O", "4c", -0.0039, 0.4387, 0.7048], ["O", "4c", 0.0129, 0.0887, 1.0159], ["O", "4c", 0.0016, 0.649, 0.8825], ["H", "4c", 0.0983, 0.973, 0.5524], ["H", "4c", -0.0328, 0.4357, 0.5939], ["H", "4c", 0.0213, 0.9102, 0.9052], ["H", "4c", -0.0011, 0.4007, 0.7445], ["H", "4c", 0.2037, 0.3609, 0.933], ["H", "4c", -0.0194, 0.4689, 0.08], ["H", "4c", 0.0053, 0.6887, 0.8699], ["H", "4c", 0.1932, 0.115, 1.037], ["Br", "4c", -0.032, 0.5854, 0.3089], ["Br", "4c", -0.0192, 0.8124, 0.4215], ["Br", "4c", -0.0143, 0.7848, 0.847]], "relaxed_in": "r²SCAN+rVV10", "starting_structure": "a measured one from the Crystallography Open Database"}, "values": {"band_gap_eV": 4.33, "gap_type": "indirect", "valence_top_at": "zone-boundary point k = (0, 0, 0.5)", "conduction_bottom_at": "Γ", "least_direct_gap_eV": 4.47, "least_direct_gap_at": "Γ", "band_gap_with_spin_orbit_eV": 4.24}, "ground_state": {"method": "r²SCAN+rVV10", "program": "dft", "energy_above_hull_meV_per_atom": 0, "band_gap_eV": 3.68, "magnetic_order": "none"}, "notes_on_the_results": {"notes": ["The gap with spin–orbit coupling is HSE06's, less the 0.09 eV that the coupling takes from the gap in r²SCAN on this structure."]}, "run_times": {"this_property": ["HSE06 single point with band energies (66 atoms, 15 k-points, bands at 8 k-points): 79 s on 32 vCPUs (AMD EPYC).", "r²SCAN single point, 2 runs (66 atoms): 17 s (18 k-points) and 40 s (56 k-points) on 16 vCPUs (AMD EPYC).", "r²SCAN single point with band energies, 2 runs (66 atoms, 18 k-points): 44 s (bands at 16 k-points) and 53 s (bands at 37 k-points) on 16 vCPUs (AMD EPYC).", "r²SCAN+SOC single point with band energies (66 atoms, 18 k-points, with a search for the band edges over many further k-points): 6.9 min on 16 vCPUs (AMD EPYC).", "Together these used 3.2 vCPU-hours.", "Of these, the runs added for a study of the band edges with spin–orbit coupling (methods run: r²SCAN, r²SCAN+SOC) used 2.5 vCPU-hours.", "A calculation may also rest on runs that weren't added for it."]}}